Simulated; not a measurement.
{"formula": "Ca2Pd2Zn", "space_group": "C2/c", "property": "electric field gradients and quadrupole couplings", "method": {"name": "r²SCAN", "program": "our DFT code", "known_error": "In our tests on 74 crystals, 83 quadrupole couplings of various elements lay typically 10% from the measured ones, and within 25% four times in five, though small ones can be far off."}, "notes": ["The gradients are for atoms at rest. Vzz is the tensor's principal value of largest size. A coupling is the size of eQVzz/h, for the isotope's tabulated quadrupole moment Q (Stone, IAEA, INDC(NDS)-0833, 2021).", "The gradient at Pd is what is left of large parts that cancel. In our repeats of gradients over 0.3 × 10²¹ V/m² that passed our other checks, our DFT code's and VASP's sizes differed by over a quarter at 3 of 36 sites of Pd and 12 of 55 of Pt."], "caution": "Some of these results are doubtful; see the notes after them.", "values": {"sites": {"Ca": {"Vzz_1e21_V_per_m2": 2.65, "asymmetry": 0.6, "isotope": "43Ca", "quadrupole_coupling_size_MHz": 2.61, "highest_NQR_line_MHz": 0.539}, "Pd": {"Vzz_1e21_V_per_m2": -12.7, "asymmetry": 0.68, "isotope": "105Pd", "quadrupole_coupling_size_MHz": 202, "highest_NQR_line_MHz": 56.3}, "Zn": {"Vzz_1e21_V_per_m2": -5.83, "asymmetry": 0.29, "Vzz_axis": "at 20° to its shortest bond (to Pd)", "isotope": "67Zn", "quadrupole_coupling_size_MHz": 17.2, "highest_NQR_line_MHz": 5.07}}}, "structure": {"cell": {"a": 9.914, "b": 5.624, "c": 7.864, "beta": 103.73}, "sites": [["Ca", "8f", 0.1495, 0.1374, 0.1493], ["Pd", "8f", 0.1295, 0.3664, 0.5047], ["Zn", "4e", 0, 0.6297, 0.25]], "relaxed_in": "r²SCAN", "starting_structure": "a calculated one from the Alexandria database"}, "ground_state": {"method": "r²SCAN", "program": "our DFT code", "energy_above_hull_meV_per_atom": 9, "magnetic_order": "none"}, "notes_on_the_results": {"notes": ["At Ca and Pd, a coarser mesh of k-points may change the gradient by up to a quarter, or by 0.04 × 10²¹ V/m² where it is small.", "The remaining notes are on the crystal's structure and ground state.", "The crystal lies 9 meV per atom above another structure of this formula, one built by analogy with a form of Ca₂MgPd₂, in space group Immm."]}, "run_times": {"this_property": ["Our DFT code, r²SCAN single point with electric field gradients, 2 runs (10 atoms): 21 s (1,008 k-points) and 36 s (1,920 k-points) on 16 vCPUs (AMD EPYC)."]}}